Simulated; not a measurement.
{"formula": "Sr3Ag7Zn2", "space_group": "R-3m", "property": "Bader charges", "method": {"name": "r²SCAN, with Bader's analysis of the density", "program": "our DFT code", "known_error": "In our tests on over 100 crystals, our DFT code's and VASP's mean charges of an element differed by 0.01 e in the median, and by about 0.3 e at most, in perchlorates, where our DFT code's match a calculation with all the electrons."}, "notes": ["Sites are numbered by element in the order of the structure's list, and are given only where an element's atoms differ by 0.05 e or more.", "A Bader charge is not an oxidation state: in a salt it's usually smaller, and in an alloy it also counts how the atoms share the space.", "Our own script averages the atoms' charges, and gives any maximum of the density on a bond between two like atoms of a non-metal or metalloid to those atoms.", "Electrons between the atoms, as in an electride, count as an atom's unless the density has a maximum there."], "structure": {"cell": {"a": 5.824, "c": 27.106}, "sites": [["Sr", "3a", 0, 0, 0], ["Sr", "6c", 0, 0, 0.1423], ["Ag", "3b", 0, 0, 0.5], ["Ag", "18h", 0.166, 0.834, 0.4116], ["Zn", "6c", 0, 0, 0.3318]], "relaxed_in": "r²SCAN", "starting_structure": "a calculated one from the Alexandria database"}, "values": {"mean_charges_e": {"Sr": 1.33, "Ag": -0.57, "Zn": 0.02}, "charges_of_unlike_sites_e": {"Sr1": 1.37, "Sr2": 1.3, "Ag1": -0.66, "Ag2": -0.56}, "mean_basin_volumes_Å3": {"Sr": 20.3, "Ag": 24.3, "Zn": 17.2}}, "ground_state": {"method": "r²SCAN", "program": "our DFT code", "energy_above_hull_meV_per_atom": 44, "magnetic_order": "none"}, "run_times": {"this_property": ["Our DFT code, r²SCAN single point with Bader charges (12 atoms, 392 k-points): 51 s on 4 vCPUs (Intel Xeon)."]}}